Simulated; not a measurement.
{"material": "amorphous SiO₂/largely crystalline HfO₂ with an oxide layer of 50% Al and 50% Ge", "family": "dipole layers between amorphous silica and largely crystalline hafnia", "design": {"dopant": "Ge", "codopant": "Al", "share": 50}, "added_cations_1e14_per_cm2": {"Al": 3.63, "Ge": 3.63}, "method": "Learned potentials made this structure. NEP89 quenched the two films, and PET-MAD relaxed them, and then, with every mass set to 25 u, melted the middle of the stack at 5000 K, held it at 3200 K for 4.5 ps, cooled it to 1400 K in 9 ps and then to 100 K, and relaxed it. r²SCAN at 500 eV (PAW, Γ point, dipole correction) then relaxed it for up to 12 steps, towards 0.12 eV/Å. Atoms tagged 0 stayed where the potentials put them, and those tagged 2 moved as one body. The undoped stacks' and crystalline oxides' values were calculated beforehand in the DFT code, with the same PAW files. A threshold shift is the vacuum step of a blank, which is the same stack with a layer of HfO₂, less this stack's.", "check_against_measurements": "This method missed its check: for six elements, differences between mean shifts were 0.32 V off, where 0.25 was allowed and predicting no change gives 0.44. That supports a large change's direction, and not its size. The other quantities are unchecked. Measured with Al alone, in other stacks: +40 mV for each 10¹⁴/cm² (Suarez-Segovia et al., IEEE Electron Device Letters), and +0.12 V for 0.56 nm of its oxide (Zheng et al., IEEE Transactions on Electron Devices, 2022). No measured shift was compared for Ge.", "limits": "There is no silicon channel, gate metal or fixed charge, and the layer was put at the interface by hand. The potentials have no explicit long-range electrostatics. PET-MAD's energies favour large dipoles more than r²SCAN's do, so it probably exaggerates differences between layers. The slab's free faces can set its gap. The melt's height is fixed by an assumed volume for each oxide, which the added thickness mostly repeats.", "note": "This is one small glass. Its step scatters from glass to glass by 0.6 to 1.2 V, depending on the layer, so only the mean of many is a prediction. A state's shares are as the DFT code divides it among the atoms, and another division would give other shares.", "zero_of_the_shifts": "The blank only adds HfO₂ to HfO₂, which should shift nothing, yet its vacuum step lies 0.26 ± 0.05 V from that of the stack with no layer, for an unknown cause. So the zero of these shifts is unsure by about that much, and those from the blank were mostly more negative than the measured ones.", "threshold_shift_of_all_cells_V": {"mean": 0.237, "standard_error": 0.084, "cells": 124, "mean_from_the_stack_with_no_layer": 0.502}, "r2SCAN": {"vacuum_step_hafnia_less_silica_eV": 0.728, "slab_gap_eV": 3.1, "highest_filled_state_shares": {"Si": 0.0, "O": 0.94, "Hf": 0.06, "Ge": 0.0, "Al": 0.0}, "lowest_empty_state_shares": {"Si": 0.29, "O": 0.68, "Hf": 0.0, "Ge": 0.03, "Al": 0.0}, "threshold_shift_V": -2.56, "largest_force_left_eV_per_angstrom": 0.104, "dopants": {"Al": {"effective_coordination_number": 3.93, "oxygen_bond_angstrom": 1.757, "share_of_its_oxygens_on_Si": 0.27, "share_of_its_oxygens_on_Hf": 0.73}, "Ge": {"effective_coordination_number": 3.95, "oxygen_bond_angstrom": 1.749, "share_of_its_oxygens_on_Si": 0.44, "share_of_its_oxygens_on_Hf": 0.44}}, "Si_O_Si_bridges": 40, "oxygens_on_one_Si": 15, "O_O_bonds": 0}, "structure_from_the_learned_potentials": {"cell_angstrom": [10.5, 10.5, 29.0], "elements": "Si O O O O Si O Si O O O O O O O O Si O O O O Si Si O Si Si Si Si O O O O O O O O O Si O O O Si Si O O O Si O Si Si Si Si O O Si O O O O O O O Si Si O O Si Si O Si O O Hf O O O Hf O O Hf O Hf Hf Hf O O O Hf Hf Hf O O O O O O O O O O O Hf O Hf Hf O O O Hf Hf O Hf O Hf O O O O O Hf Hf O O O O O Hf O O O O Hf Hf O Hf O O O O O O O Hf Hf Ge O O O Al O O Ge O O O Ge O Al O Al Ge O O Al O O", "tags": "1111100110011010000000000111011101111111110010011001101101101011000000012121111111212112121212121221222211211111112122222122211122122111222212221111111111111111111111", "positions_angstrom": [[1.753, 9.354, 11.381], [5.636, 3.519, 10.658], [8.786, 9.879, 12.635], [2.724, 8.053, 11.104], [4.452, 10.43, 10.692], [8.188, 0.898, 6.874], [1.486, 5.811, 5.226], [5.866, 10.09, 11.493], [8.637, 7.283, 12.076], [5.612, 6.841, 7.222], [10.018, 4.666, 8.485], [8.156, 3.324, 9.904], [9.139, 5.454, 13.942], [2.063, 1.444, 7.845], [8.975, 9.138, 10.23], [3.98, 1.221, 5.897], [5.26, 0.381, 6.468], [0.76, 6.857, 7.541], [5.217, 0.581, 8.068], [10.128, 4.132, 5.978], [8.543, 2.496, 7.201], [6.962, 6.324, 8.02], [1.515, 7.2, 6.135], [6.756, 0.891, 6.062], [4.861, 9.972, 9.176], [2.529, 6.436, 11.0], [9.59, 2.676, 10.385], [8.237, 0.9, 12.52], [9.312, 0.175, 5.9], [2.654, 3.452, 10.858], [7.487, 4.962, 11.899], [1.685, 5.588, 12.129], [3.102, 7.544, 6.348], [0.405, 8.538, 11.72], [2.642, 3.428, 15.269], [5.903, 9.103, 12.724], [6.353, 9.386, 9.9], [9.59, 5.261, 15.511], [1.6, 10.337, 10.061], [10.324, 1.697, 9.286], [6.688, 5.553, 9.415], [4.143, 3.048, 14.55], [1.259, 4.335, 5.939], [4.125, 8.691, 8.483], [1.73, 5.977, 9.658], [7.865, 5.227, 7.155], [2.407, 1.551, 6.215], [6.768, 6.704, 13.791], [8.019, 6.067, 12.96], [0.943, 5.465, 8.362], [9.067, 4.085, 7.234], [7.863, 9.137, 9.127], [6.83, 0.845, 11.644], [0.387, 9.993, 7.764], [9.336, 8.675, 11.739], [7.957, 1.4, 13.986], [1.448, 0.438, 5.519], [9.276, 1.765, 11.673], [8.309, 5.414, 16.441], [7.754, 7.709, 8.453], [0.059, 3.875, 10.829], [8.077, 10.421, 8.219], [7.02, 4.355, 10.472], [1.374, 4.005, 11.758], [0.643, 8.482, 5.582], [5.111, 9.277, 6.143], [0.287, 9.986, 6.141], [4.492, 8.036, 7.026], [2.027, 2.975, 5.481], [0.948, 0.635, 8.766], [1.867, 4.512, 7.442], [2.121, 10.194, 12.723], [8.427, 9.724, 22.236], [6.16, 3.673, 18.166], [4.546, 9.718, 23.722], [5.888, 9.805, 20.008], [10.143, 0.797, 19.612], [8.623, 4.306, 18.752], [3.349, 9.378, 20.12], [8.254, 0.589, 15.798], [8.122, 1.573, 19.157], [4.959, 8.03, 19.664], [0.592, 0.963, 23.333], [2.462, 9.848, 18.463], [7.312, 0.976, 21.953], [8.342, 2.43, 16.546], [6.537, 0.296, 16.797], [5.844, 0.97, 23.347], [1.993, 5.039, 16.51], [3.184, 6.209, 22.242], [3.82, 0.666, 17.682], [1.737, 9.711, 23.76], [6.709, 8.145, 18.323], [4.546, 6.212, 23.724], [3.516, 6.283, 20.122], [1.739, 6.208, 23.761], [5.991, 6.057, 19.604], [6.992, 6.224, 23.774], [1.742, 2.709, 23.76], [8.768, 6.326, 20.125], [4.596, 4.468, 21.759], [0.594, 7.961, 23.338], [4.592, 0.966, 21.761], [0.594, 4.461, 23.336], [10.309, 4.757, 19.742], [1.101, 8.482, 17.737], [4.549, 2.72, 23.716], [4.019, 8.389, 17.824], [7.219, 10.028, 18.707], [10.246, 7.946, 19.658], [0.278, 2.725, 20.047], [4.518, 0.081, 16.026], [0.606, 1.121, 14.888], [7.541, 6.267, 18.222], [9.839, 0.975, 21.749], [3.222, 3.005, 20.03], [9.844, 7.969, 21.754], [4.597, 7.96, 21.764], [9.797, 9.724, 23.707], [5.843, 4.471, 23.349], [8.43, 6.224, 22.242], [5.33, 3.675, 15.388], [7.314, 7.972, 21.956], [6.992, 2.722, 23.769], [6.989, 9.722, 23.766], [8.742, 9.674, 20.031], [4.47, 4.674, 19.644], [0.247, 8.967, 14.628], [2.066, 0.961, 21.945], [9.798, 6.219, 23.715], [1.323, 1.146, 18.399], [8.428, 2.725, 22.238], [3.182, 9.712, 22.243], [0.874, 6.383, 19.761], [10.191, 8.37, 16.441], [9.312, 10.165, 17.268], [9.841, 4.472, 21.753], [2.07, 7.959, 21.952], [7.314, 4.478, 21.958], [2.066, 4.46, 21.947], [1.204, 4.184, 18.21], [9.8, 2.72, 23.709], [5.845, 7.968, 23.351], [3.182, 2.712, 22.238], [4.182, 4.105, 11.41], [5.796, 6.198, 16.851], [2.708, 9.823, 15.57], [0.785, 9.706, 19.921], [1.024, 2.775, 14.658], [3.148, 6.437, 15.875], [4.288, 1.441, 14.6], [6.574, 8.365, 14.273], [0.142, 3.985, 15.569], [4.052, 5.832, 11.048], [0.251, 6.349, 16.006], [7.775, 2.941, 18.077], [9.154, 7.503, 17.965], [5.299, 4.522, 16.836], [7.934, 9.05, 15.085], [4.492, 7.35, 16.469], [1.472, 10.166, 14.397], [5.185, 8.586, 15.327], [1.155, 3.098, 13.013], [1.807, 2.715, 19.041], [4.215, 3.707, 13.087], [3.737, 4.557, 17.691]]}, "structure_after_r2SCAN": {"cell_angstrom": [10.5, 10.5, 29.0], "elements": "Si O O O O Si O Si O O O O O O O O Si O O O O Si Si O Si Si Si Si O O O O O O O O O Si O O O Si Si O O O Si O Si Si Si Si O O Si O O O O O O O Si Si O O Si Si O Si O O Hf O O O Hf O O Hf O Hf Hf Hf O O O Hf Hf Hf O O O O O O O O O O O Hf O Hf Hf O O O Hf Hf O Hf O Hf O O O O O Hf Hf O O O O O Hf O O O O Hf Hf O Hf O O O O O O O Hf Hf Ge O O O Al O O Ge O O O Ge O Al O Al Ge O O Al O O", "tags": "1111100110011010000000000111011101111111110010011001101101101011000000012121111111212112121212121221222211211111112122222122211122122111222212221111111111111111111111", "positions_angstrom": [[1.736, 9.322, 11.364], [5.611, 3.505, 10.626], [8.805, 9.853, 12.636], [2.728, 8.035, 11.079], [4.446, 10.45, 10.675], [8.188, 0.898, 6.874], [1.486, 5.811, 5.226], [5.839, 10.083, 11.495], [8.624, 7.249, 12.083], [5.612, 6.841, 7.222], [10.018, 4.666, 8.485], [8.143, 3.31, 9.884], [9.072, 5.428, 13.961], [2.063, 1.444, 7.845], [8.952, 9.124, 10.244], [3.98, 1.221, 5.897], [5.26, 0.381, 6.468], [0.76, 6.857, 7.541], [5.217, 0.581, 8.068], [10.128, 4.132, 5.978], [8.543, 2.496, 7.201], [6.962, 6.324, 8.02], [1.515, 7.2, 6.135], [6.756, 0.891, 6.062], [4.861, 9.972, 9.176], [2.529, 6.417, 11.005], [9.572, 2.659, 10.379], [8.245, 0.866, 12.528], [9.312, 0.175, 5.9], [2.623, 3.44, 10.838], [7.468, 4.937, 11.886], [1.663, 5.573, 12.112], [3.102, 7.544, 6.348], [0.396, 8.475, 11.656], [2.599, 3.395, 15.248], [5.834, 9.054, 12.68], [6.344, 9.386, 9.883], [9.522, 5.224, 15.534], [1.599, 10.322, 10.042], [10.321, 1.702, 9.26], [6.684, 5.539, 9.4], [4.11, 3.012, 14.569], [1.259, 4.335, 5.939], [4.125, 8.691, 8.483], [1.746, 5.969, 9.644], [7.865, 5.227, 7.155], [2.407, 1.551, 6.215], [6.702, 6.677, 13.754], [7.974, 6.044, 12.963], [0.943, 5.465, 8.362], [9.067, 4.085, 7.234], [7.859, 9.137, 9.134], [6.829, 0.809, 11.66], [0.387, 9.993, 7.764], [9.329, 8.637, 11.75], [7.977, 1.409, 13.975], [1.448, 0.438, 5.519], [9.268, 1.715, 11.636], [8.242, 5.38, 16.467], [7.754, 7.709, 8.453], [0.033, 3.864, 10.819], [8.077, 10.421, 8.219], [7.001, 4.336, 10.463], [1.35, 3.989, 11.75], [0.643, 8.482, 5.582], [5.111, 9.277, 6.143], [0.287, 9.986, 6.141], [4.492, 8.036, 7.026], [2.027, 2.975, 5.481], [0.948, 0.635, 8.766], [1.867, 4.512, 7.442], [2.072, 10.157, 12.704], [8.309, 9.791, 22.26], [6.093, 3.684, 18.153], [4.428, 9.784, 23.747], [5.778, 9.855, 20.022], [10.058, 0.865, 19.68], [8.543, 4.326, 18.79], [3.255, 9.417, 20.129], [8.148, 0.572, 15.806], [8.063, 1.599, 19.14], [4.859, 8.071, 19.689], [0.475, 1.03, 23.357], [2.349, 9.897, 18.505], [7.194, 1.042, 21.977], [8.244, 2.422, 16.537], [6.439, 0.276, 16.817], [5.726, 1.037, 23.371], [1.936, 5.005, 16.506], [3.066, 6.275, 22.266], [3.692, 0.709, 17.685], [1.62, 9.777, 23.785], [6.63, 8.171, 18.37], [4.429, 6.279, 23.748], [3.418, 6.341, 20.118], [1.621, 6.275, 23.785], [5.892, 6.082, 19.609], [6.874, 6.291, 23.799], [1.624, 2.776, 23.784], [8.657, 6.383, 20.128], [4.479, 4.535, 21.783], [0.477, 8.028, 23.362], [4.475, 1.032, 21.785], [0.476, 4.528, 23.361], [10.225, 4.808, 19.784], [1.037, 8.495, 17.771], [4.432, 2.787, 23.74], [3.96, 8.465, 17.8], [7.118, 10.054, 18.743], [10.134, 7.995, 19.69], [0.206, 2.794, 20.09], [4.434, 0.034, 16.095], [0.583, 1.094, 14.832], [7.462, 6.297, 18.243], [9.722, 1.042, 21.774], [3.111, 3.066, 20.054], [9.726, 8.036, 21.778], [4.479, 8.027, 21.788], [9.679, 9.791, 23.732], [5.725, 4.537, 23.373], [8.312, 6.291, 22.266], [5.26, 3.743, 15.368], [7.197, 8.039, 21.98], [6.875, 2.789, 23.793], [6.871, 9.789, 23.79], [8.65, 9.727, 20.043], [4.361, 4.728, 19.669], [0.183, 8.916, 14.602], [1.948, 1.028, 21.969], [9.68, 6.286, 23.739], [1.218, 1.205, 18.434], [8.31, 2.792, 22.262], [3.065, 9.778, 22.268], [0.768, 6.444, 19.854], [10.164, 8.351, 16.462], [9.252, 10.142, 17.175], [9.723, 4.539, 21.777], [1.952, 8.026, 21.976], [7.196, 4.544, 21.982], [1.948, 4.527, 21.971], [1.113, 4.25, 18.228], [9.682, 2.787, 23.734], [5.728, 8.035, 23.375], [3.064, 2.779, 22.263], [4.159, 4.059, 11.412], [5.706, 6.223, 16.866], [2.645, 9.781, 15.539], [0.682, 9.756, 19.941], [0.986, 2.751, 14.649], [3.044, 6.443, 15.897], [4.3, 1.413, 14.666], [6.462, 8.33, 14.252], [0.08, 3.949, 15.554], [4.042, 5.793, 11.073], [0.174, 6.316, 16.019], [7.714, 2.975, 18.068], [9.081, 7.523, 17.955], [5.227, 4.543, 16.845], [7.804, 9.075, 15.012], [4.392, 7.356, 16.482], [1.41, 10.115, 14.38], [5.078, 8.54, 15.295], [1.107, 3.093, 13.003], [1.709, 2.776, 19.06], [4.178, 3.578, 13.057], [3.659, 4.556, 17.69]]}, "run_times": ["melt and quench of 2 cells with the learned potential PET-MAD, 64 runs (166 atoms): 2,075 to 5,449 s each on 4 vCPUs (AMD EPYC, Intel Xeon).", "r²SCAN relaxation, 128 runs (166 atoms): 101 to 726 s each on 16 vCPUs (AMD EPYC, Intel Xeon).", "HSE06 single point, 4 runs (166 atoms): 355 to 490 s each on 16 vCPUs (AMD EPYC)."]}